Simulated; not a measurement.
{"formula": "LiInSe2", "space_group": "I-42d", "property": "band gap", "method": {"name": "HSE06, without phonons or spin–orbit coupling, but for the values that name the coupling", "program": "dft", "known_error": "In our tests on 150 semiconductors to which it gave 1 to 4 eV, HSE06 missed the measured gap by 0.3 eV on average, and was up to about 1 eV too narrow in ionic ones."}, "notes": ["The change that spin–orbit coupling makes to the gap is from HSE06 made self-consistent with it.", "In our tests on 16 gaps under 4 eV, HSE06 with the coupling was 0.2 eV narrower than measured on average, and it can be 1 eV narrower in an ionic crystal."], "values": {"band_gap_eV": 2.61, "gap_type": "direct", "valence_top_at": "Γ", "conduction_bottom_at": "Γ", "least_direct_gap_eV": 2.61, "band_gap_with_spin_orbit_eV": 2.48, "least_direct_gap_with_spin_orbit_eV": 2.48}, "measured": ["Measured on LiInSe2 (orthorhombic, Pna21): band gap 2.86 eV (direct).", "Measured on LiInSe2 (Pna21): band gap 2.86 eV.", "Measured on LiInSe2 (Pna21): band gap 2.83 eV (300 K, UV-vis-NIR transmission)."], "structure": {"cell": {"a": 5.948, "c": 11.687}, "sites": [["Li", "4a", 0, 0, 0], ["In", "4b", 0, 0, 0.5], ["Se", "8d", 0.241, 0.25, 0.125]], "relaxed_in": "r²SCAN+rVV10", "starting_structure": "a calculated one from the Materials Project"}, "ground_state": {"method": "r²SCAN+rVV10", "program": "dft", "energy_above_hull_meV_per_atom": 0, "band_gap_eV": 2.11, "magnetic_order": "none"}, "run_times": {"this_property": ["HSE06 single point with band energies (8 atoms, 75 k-points, bands at 1 k-point): 24 s on 16 vCPUs (AMD EPYC).", "r²SCAN+SOC single point with band energies (8 atoms, 32 k-points, with a search for the band edges over many further k-points): 17 s on 16 vCPUs (AMD EPYC).", "HSE06+SOC single point (8 atoms, 75 k-points): 94 s on 16 vCPUs (AMD EPYC).", "r²SCAN single point, 2 runs (8 atoms): 6 s (75 k-points) and 12 s (200 k-points) on 4 vCPUs.", "r²SCAN single point with band energies, 2 runs (8 atoms, 75 k-points): 8 s (bands at 3 k-points) and 16 s (bands at 49 k-points) on 4 vCPUs (AMD EPYC).", "Together these used 39 vCPU-minutes."]}}